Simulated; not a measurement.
{"formula": "Y2Si2O7", "space_group": "P2_1/c", "property": "point defect", "of": {"defect": "interstitial Y"}, "method": {"name": "HSE06 supercell at one k-point, with the atoms held where r²SCAN left them after a search in PBEsol, and corrected for its size", "program": "VASP 6.6.1, with our DFT code for the band gap and the permittivities, and pydefect 0.10.1 for the correction", "known_error": "This sort of defect wasn't checked systematically, but donors' levels deeper than 0.1 eV were 0.3 eV from measured ones on average, and anion vacancies' 0.5 eV."}, "notes": ["Charges from +3 to −3 were calculated, in a supercell of 88 atoms whose images lie 10.4 Å apart. There, at one mean-value k-point, away from Γ, VASP relaxed 16 defect structures with PBEsol, and then, with r²SCAN, the best at each charge that the defect held. A relaxation stops, often at its first step in the second functional, once it is predicted to gain under 4 meV more in the first or 8 meV in the second, and that gain is counted. One that runs out of steps may have up to 50 meV left. The size correction (after Kumagai and Oba) uses a static permittivity of 8.5 to 10.3 by axis.", "Each charge's spin was chosen in PBEsol, at a k-point that splits degenerate levels, so a higher one may be the true one. Only its likeliest places were calculated, so a lower one may have been missed. Only the nearest neighbours are listed, so longer bonds may be left out.", "The remaining notes are on the crystal's structure and ground state.", "The gap in r²SCAN is typically 20 to 30% too narrow, by our tests."], "caution": "Some of these results are doubtful; see the notes after them.", "values": {"host_band_gap_eV": 6.73, "stable_charges": null, "transition_levels": [{"charges": "+3/+2", "above_valence_band_eV": 4.07, "below_conduction_band_eV": 2.66}, {"charges": "+2/+1", "above_valence_band_eV": 5.11, "below_conduction_band_eV": 1.61}, {"charges": "+1/0", "above_valence_band_eV": 5.92, "below_conduction_band_eV": 0.81}, {"charges": "0/-2", "above_valence_band_eV": null, "below_conduction_band_eV": null}, {"charges": "-2/-3", "above_valence_band_eV": 6.65, "below_conduction_band_eV": 0.08}]}, "structure": {"cell": {"a": 4.701, "b": 10.852, "c": 5.595, "beta": 96.09}, "sites": [["Y", "4e", 0.388, 0.1507, 0.5927], ["Si", "4e", 0.1405, 0.6118, 0.3566], ["O", "2a", 0, 0, 0], ["O", "4e", 0.1178, 0.2019, 0.2512], ["O", "4e", 0.2946, 0.5513, 0.135], ["O", "4e", 0.3771, 0.6823, 0.5399]], "relaxed_in": "r²SCAN", "starting_structure": "a calculated one from the Materials Project"}, "ground_state": {"method": "r²SCAN", "program": "our DFT code", "energy_above_hull_meV_per_atom": 0, "magnetic_order": "none"}, "notes_on_the_results": {"notes": ["VASP then ran HSE06 on seven of the defect's structures and on the perfect cell, with the atoms held. Those are the states that were stable in r²SCAN or might become so, and the hybrid hasn't tested any other charge. The valence-band top is the perfect cell's highest level, moved by r²SCAN's step from its k-point to the true top, and the gap of 6.7 eV is HSE06's by our DFT code.", "At a charge of −1 it was run only without spin, between two states that have spin. So a lower state there may have been missed, and the level that skips it isn't settled.", "As the Fermi level rises through the gap, the defect's charge seems to go from +3 to +2, then +1, then 0, then −2, then −3. (+3/+2) lies 4.07 eV above the valence-band top and 2.66 eV below the conduction-band bottom. (+2/+1) lies 5.11 eV above the valence-band top and 1.61 eV below the conduction-band bottom. (+1/0) lies 5.92 eV above the valence-band top and 0.81 eV below the conduction-band bottom. (0/−2) isn't settled, and came out 6.43 eV above the valence-band top and 0.29 eV below the conduction-band bottom. It takes more than one electron at once, but there the charge −1 lies 0.10 eV higher, so near that a negative U isn't shown. (−2/−3) lies 6.65 eV above the valence-band top and 0.08 eV below the conduction-band bottom.", "Counting from the valence-band top, the study from r²SCAN's energies, in the same gap, has (+3/+2) at 4.03 eV; (+2/+1) at 5.05 eV; (+1/0) at 5.82 eV; (0/−2) at 6.39 eV; (−2/−3) at 6.55 eV.", "At a charge of +3, it has 6 O at 2.19 to 2.62 Å, and one Y atom has moved 1.5 Å away from it. At a charge of +2, with one unpaired electron and 78% of the atoms' spin on two Y, it has 7 O at 2.23 to 2.59 Å, and one Y atom has moved 0.8 Å away from it. At a charge of +1, it has 7 O at 2.29 to 2.56 Å, and 2 O atoms have moved 0.8 Å away from it. At a charge of 0, with one unpaired electron and 89% of the atoms' spin on four Y, it has 7 O at 2.29 to 2.60 Å, and 2 O atoms have moved 0.9 Å away from it. At a charge of −2, with one unpaired electron and 68% of the atoms' spin on two Y, it has 7 O at 2.30 to 2.64 Å and 1 Si at 2.76 Å, and one Y atom has moved 1.3 Å away from it.", "That near the conduction-band bottom, and at so high a charge, (0/−2) and (−2/−3) may not lie in the gap at all, given the error of the correction for the cell's size.", "HSE06 often makes so wide a gap too narrow, by a few tenths of an eV or, in the widest, by over 2 eV, so levels may lie further from one edge or both than is given, and one just inside the true gap may be missed.", "Another form of this crystal is 1 meV per atom lower, so this one may be unstable to a distortion that this supercell can't hold."]}, "run_times": {"this_property": ["Our DFT code, r²SCAN single point (22 atoms, 40 k-points): 12 s on 4 vCPUs (Intel Xeon 6975P-C).", "Our DFT code, HSE06 single point with band energies (22 atoms, 20 k-points, bands at 3 k-points): 71 s on 16 vCPUs (AMD EPYC).", "Our DFT code, r²SCAN single point with band energies (22 atoms, 72 k-points, bands at 4 k-points): 15 s on 4 vCPUs (AMD EPYC).", "Our DFT code, r²SCAN DFPT Γ-point phonons, permittivity and Born charges with their ground state (22 atoms, 40 k-points, further k-points of its own for the field's response): 2.4 min on 4 vCPUs (Intel Xeon 6975P-C).", "pydefect, finite-size charge corrections, 26 runs: 2 to 4 s each on 4 vCPUs, summing to 67 s.", "Its runs, timed or not, include those on the perfect crystal, and the semilocal search for the defect's structures."]}}